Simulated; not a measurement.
{"formula": "Mn3Nb6O11", "space_group": "P-3m1", "property": "refractive index and optical absorption", "method": {"name": "r²SCAN+U by independent particles, moved to HSE06's gap, without excitons, local fields, phonons or spin–orbit coupling", "program": "dft", "known_error": "We have no test on magnets, and in our tests on 54 other crystals with direct gaps over 1.2 eV, it missed the refractive index measured below the gap by 3% on average."}, "notes": ["In a magnet one shift for all transitions is crude, and those within an ion's own shell, which colour many such crystals, are missing.", "HSE06 can hold up moments and open a false gap in a compound that is really a metal, as many with one d electron or a mixed valence are.", "The onsets share the error of HSE06's gap. In our tests on 44 magnetic insulators of 3d metals, HSE06 missed the measured gap, mostly an edge of absorption, by 0.7 eV on average, and was usually too wide.", "The remaining notes are on the crystal's structure and ground state.", "In our tests on oxides of divalent Mn or Ni, the gap in r²SCAN with a U was mostly too narrow, by up to 1.8 eV.", "r²SCAN+U can choose the wrong magnetic order, or give one to a crystal that really has none."], "caution": "Some of these results are doubtful; see the notes after them.", "values": {"refractive_index_at_long_wavelengths": 2.87, "electronic_permittivity": 8.25, "refractive_index_at_589_nm": 3.11, "refractive_index_at_589_nm_by_polarisation": {"across c": 3.17, "along c": 3.0}, "birefringence_at_long_wavelengths": 0.106, "birefringence_at_589_nm": 0.167, "abbe_number": null, "onset_of_direct_absorption_at_1_per_μm_eV": 1.71, "onset_above_band_gap_eV": 0.39, "onset_of_direct_absorption_at_10_per_μm_eV": 2.66, "direct_absorption_at_589_nm_per_μm": 3.3, "efficiency_of_an_ideal_solar_cell_0.5_μm_thick_by_direct_absorption_percent": 19.8}, "structure": {"cell": {"a": 6.086, "c": 7.646}, "sites": [["Mn", "1a", 0, 0, 0], ["Mn", "2d", "1/3", "2/3", 0.0697], ["Nb", "6i", 0.1543, 0.8457, 0.6486], ["O", "2d", "1/3", "2/3", 0.8029], ["O", "3f", 0.5, 0, 0.5], ["O", "6i", 0.1566, 0.8434, 0.1841]], "relaxed_in": "r²SCAN+U (U = 1.7 eV on Mn)", "starting_structure": "a calculated one from the Materials Project"}, "ground_state": {"method": "r²SCAN+U", "program": "dft", "energy_above_hull_meV_per_atom": 0, "magnetic_order": "antiferromagnetic", "kind_of_order_is_decided_in_this_method": false}, "notes_on_the_results": {"notes": ["Every transition is moved up by 0.70 eV, which makes the least direct gap 1.68 eV, as in HSE06. The band gap in HSE06 is 1.31 eV, and without phonons nothing is absorbed between the two.", "The transition across r²SCAN+U's least direct gap is forbidden or nearly so: its Kane energy 2|p|²/m is under 0.01 eV. The first transition at that point whose mean Kane energy is 1 eV or more lies 2.37 eV higher.", "Up to 9 eV, the mean ε₂, smoothed, has peaks of 1.6 at 1.9 eV, 13 at 3.0 eV, 7.0 at 4.4 eV and 7.7 at 5.9 eV.", "Light of 589 nm lies above the direct gap, so the index there is the real part of a complex one, which we haven't tested and which can change fast with the wavelength. The mean index rises by 0.5753 from 656 to 486 nm, for an Abbe number of 3.7, which doesn't count, since the crystal absorbs at or near those wavelengths.", "Sunlight (AM1.5G) offers 35.6 mA/cm² above the band gap of 1.31 eV, of which a film 500 nm thick on a mirror, with no reflection at its front, absorbs 21.5 by direct transitions. With only the radiative loss of a perfect absorber with that gap, a film's efficiency would be 19.8%. With so indirect a gap a real film also absorbs with a phonon's help, as silicon does, and could be far more efficient.", "The remaining notes are on the crystal's structure and ground state.", "The lowest calculated mixture of competing phases rests on the fitted energy of Mn, with which that metal's compounds are usually off by 0.1 eV for each of its atoms, and seldom by over 0.3. Alloys and other metal-rich compounds of Mn are left out in r²SCAN+U, and one of them might lower the mixture.", "The magnetic order is undecided, since the lowest states are too close to rank with confidence.", "The gap depends on the order: in r²SCAN+U and on the same k-points, another state, with a net moment of 5.0 μB per formula unit, has a gap that is 0.11 eV narrower."]}, "run_times": {"this_property": ["HSE06 single point with band energies (40 atoms, 36 k-points, bands at 1 k-point, spin-polarised): 84 s on 32 vCPUs (AMD EPYC).", "r²SCAN+U single point with independent-particle optics, 2 runs (40 atoms, 72 k-points, spin-polarised): 34 s (1 k-point for the optics, 140 empty bands) and 67 min (200 empty bands) on 16 vCPUs.", "Together these used 19 vCPU-hours."]}}